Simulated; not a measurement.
{"formula": "Ca2PF", "space_group": "Pmmn", "property": "spin–orbit splittings at the band edges", "method": {"name": "r²SCAN with spin–orbit coupling", "program": "dft", "known_error": "In our tests on 11 semiconductors with no atom heavier than tellurium, r²SCAN's split-off energies were typically 5% under the measured ones (in Carrier and Wei, arXiv:cond-mat/0403409), while its gaps are usually too narrow, and its spin splittings have had only one test against measurement (Sakano et al., arXiv:1205.3005)."}, "notes": ["The bands, and so the gap, were made self-consistent with spin–orbit coupling, with no atom moved.", "The crystal has an inversion, which with time reversal keeps every level twofold, so no band's spins are split.", "Coordinates of k are in the reciprocal axes of the conventional cell.", "The remaining notes are on the crystal's structure and ground state.", "The gap in r²SCAN is typically 20 to 30% too narrow, by our tests."], "values": {"r²SCAN_gap_without_the_coupling_eV": 1.44, "r²SCAN_gap_with_the_coupling_eV": 1.44, "valence_top_at": "zone-boundary point k = (0, 0, 0.5)", "conduction_bottom_at": "Γ", "valence_spin_splitting_meV": 0, "valence_spin_splitting_coefficient_α_eV_Å": 0, "conduction_spin_splitting_meV": 0, "conduction_spin_splitting_coefficient_α_eV_Å": 0}, "structure": {"origin_choice": 2, "cell": {"a": 3.884, "b": 4.278, "c": 10.206}, "sites": [["Ca", "2a", 0.25, 0.25, 0.1112], ["Ca", "2b", 0.25, 0.75, 0.3855], ["P", "2a", 0.25, 0.25, 0.8228], ["F", "2a", 0.25, 0.25, 0.4709]], "relaxed_in": "r²SCAN", "starting_structure": "a calculated one from the Alexandria database"}, "ground_state": {"method": "r²SCAN", "program": "dft", "energy_above_hull_meV_per_atom": 23, "magnetic_order": "none"}, "notes_on_the_results": {"notes": ["Without the coupling, neither edge is a threefold level that lies clear of the other bands, so no split-off energy is given."]}, "run_times": {"this_property": ["r²SCAN+SOC single point with band energies (8 atoms, 60 k-points, with a search for the band edges over many further k-points): 10 s on 16 vCPUs (AMD EPYC)."]}}